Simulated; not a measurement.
{"material": "amorphous Ti₀.₈Pr₀.₂O₁.₉ on GaN", "family": "amorphous insulators on GaN and silicon carbide", "design": {"channel": "GaN", "host": "Ti", "guest": "Pr", "share": 0.2, "nitrogen": 0}, "what": "one periodic stack of amorphous Ti₀.₈Pr₀.₂O₁.₉ and GaN(0001), with two interfaces", "formula": "Ga120Pr8Ti32H18N120O85", "method": "Quenched from the melt with the learned potential PET-MAD, and partly relaxed in r²SCAN (our DFT code) with the channel's inner planes held. The barriers use this stack's line-up, HSE06 edges for the channel, and dielectric-dependent PBE0 edges for the vibrating glass. The channel is two mirrored halves, whose backs are capped with hydrogen and face each other across a gap.", "check_against_measurements": {"summary": "Barriers for holes were compared with 18 photoemission values from three groups, mostly of simple oxides on GaN. A change of insulator within one group's values was 0.63 eV off, against 1.03 eV for predicting no change, but among the metal oxides alone it was hardly better than predicting no change. Barriers for electrons failed the same check (1.6 eV off, no better than no change), and oxynitrides, the interface's own dipole and the other properties are unchecked.", "properties": {"barrier for holes": {"bar": "missed, with an error in a change of 0.63 eV, where 0.5 was allowed and predicting no change gives 1.03", "least_change_taken_as_resolved": "0.65 eV"}}, "failed": {"barrier for electrons": "an error in a change of 1.63 eV, against a bar of 0.50 and 1.60 for predicting no change"}}, "known_limit": "Against 12 measured cases on GaN and SiC, ten of this method's conduction edges were within about 0.8 eV, as often high as low. MgO's was about 3 eV too low, and that of an oxide of Al and Ti 1.5 eV too high. So a change in the barrier for electrons between insulators was no better than predicting none. Where our DFT code holds a lanthanide's 4f shell in the core, it uses pslibrary's PAW files with an added f projector. That projector was set by agreement with VASP, so a repeat in VASP isn't wholly independent.", "caveats": ["The learned potential treated Pr as La. DFT has Pr with its 4f shell in the core, so the edges leave out any 4f levels.", "By our own rule, a cell is partly crystallised if its cations' strongest Bragg peak is over half a perfect crystal's. Glassy ones have 0.15 to 0.4 of it, and some lie between.", "The hybrid's gaps of these glasses can miss those of real films by about 2 eV either way. Silica's is 9.9 eV against a measured 8.9 (Afanas'ev and Stesmans, 2000), and MgO's barriers on GaN are 2.3 eV for holes and 0.1 for electrons, against a measured 1.2 and 2.8 (Supardan and colleagues, 2019)."], "against_photoemission": "This very pair wasn't compared. In the check's TiO₂ on GaN, the insulator's conduction edge over the channel's valence edge is 0.53 eV above one group's measured value, and the barrier for holes is 0.34 eV above one group's measured value. This design may miss by another amount.", "quench_ps": 13.8, "partly_crystallised": false, "strongest_bragg_peak_of_the_cations": 0.21, "barriers_ev": {"electrons": 0.934, "holes": 0.604}, "r2scan_gap_at_one_k_point_ev": 2.205, "largest_force_left_ev_angstrom": 0.064, "structure_from_learned_potential": {"lattice_angstrom": [[9.567, 5.524, 0.0], [-9.567, 5.524, 0.0], [0.0, 0.0, 46.956]], "sites_fractional": [["Ga", 0.9931, 0.4904, 0.5978], ["Ga", 0.1663, 0.8314, 0.5951], ["Ga", 0.9939, 0.9902, 0.5968], ["Ga", 0.1578, 0.3257, 0.5959], ["Ga", 0.3279, 0.6654, 0.5965], ["Ga", 0.3299, 0.1648, 0.5972], ["Ga", 0.4947, 0.4972, 0.5959], ["Ga", 0.6597, 0.8268, 0.598], ["Ga", 0.4997, 0.9976, 0.5943], ["Ga", 0.6595, 0.3277, 0.6012], ["Ga", 0.8321, 0.6597, 0.5981], ["Ga", 0.8276, 0.1598, 0.596], ["N", 0.1587, 0.6598, 0.5838], ["N", 0.332, 0.0004, 0.5831], ["N", 0.1608, 0.1594, 0.5837], ["N", 0.3258, 0.4961, 0.5834], ["N", 0.4966, 0.8292, 0.5824], ["N", 0.498, 0.3314, 0.5842], ["N", 0.6662, 0.6619, 0.5846], ["N", 0.8273, 0.9916, 0.584], ["N", 0.6648, 0.1677, 0.584], ["N", 0.8258, 0.491, 0.5849], ["N", 0.9964, 0.8248, 0.5828], ["N", 0.9946, 0.3269, 0.5828], ["Ga", 0.1653, 0.6652, 0.542], ["Ga", 0.3331, 0.0005, 0.5416], ["Ga", 0.1661, 0.1655, 0.5421], ["Ga", 0.3323, 0.4997, 0.5419], ["Ga", 0.5, 0.8326, 0.5415], ["Ga", 0.5008, 0.3331, 0.5425], ["Ga", 0.6674, 0.6664, 0.5425], ["Ga", 0.8324, 0.9986, 0.5423], ["Ga", 0.667, 0.1683, 0.5422], ["Ga", 0.8318, 0.4984, 0.543], ["Ga", 0.9991, 0.8318, 0.5417], ["Ga", 0.9995, 0.333, 0.5417], ["N", 0.0, 0.5, 0.5286], ["N", 0.1667, 0.8333, 0.5286], ["N", 0.0, 0.0, 0.5286], ["N", 0.1667, 0.3333, 0.5286], ["N", 0.3333, 0.6667, 0.5286], ["N", 0.3333, 0.1667, 0.5286], ["N", 0.5, 0.5, 0.5286], ["N", 0.6667, 0.8333, 0.5286], ["N", 0.5, 0.0, 0.5286], ["N", 0.6667, 0.3333, 0.5286], ["N", 0.8333, 0.6667, 0.5286], ["N", 0.8333, 0.1667, 0.5286], ["Ga", 0.0, 0.5, 0.4869], ["Ga", 0.1667, 0.8333, 0.4869], ["Ga", 0.0, 0.0, 0.4869], ["Ga", 0.1667, 0.3333, 0.4869], ["Ga", 0.3333, 0.6667, 0.4869], ["Ga", 0.3333, 0.1667, 0.4869], ["Ga", 0.5, 0.5, 0.4869], ["Ga", 0.6667, 0.8333, 0.4869], ["Ga", 0.5, 0.0, 0.4869], ["Ga", 0.6667, 0.3333, 0.4869], ["Ga", 0.8333, 0.6667, 0.4869], ["Ga", 0.8333, 0.1667, 0.4869], ["N", 0.1667, 0.6667, 0.4733], ["N", 0.3333, 1.0, 0.4733], ["N", 0.1667, 0.1667, 0.4733], ["N", 0.3333, 0.5, 0.4733], ["N", 0.5, 0.8333, 0.4733], ["N", 0.5, 0.3333, 0.4733], ["N", 0.6667, 0.6667, 0.4733], ["N", 0.8333, 1.0, 0.4733], ["N", 0.6667, 0.1667, 0.4733], ["N", 0.8333, 0.5, 0.4733], ["N", 0.0, 0.8333, 0.4733], ["N", 1.0, 0.3333, 0.4733], ["Ga", 0.1667, 0.6667, 0.4316], ["Ga", 0.3333, 1.0, 0.4316], ["Ga", 0.1667, 0.1667, 0.4316], ["Ga", 0.3333, 0.5, 0.4316], ["Ga", 0.5, 0.8333, 0.4316], ["Ga", 0.5, 0.3333, 0.4316], ["Ga", 0.6667, 0.6667, 0.4316], ["Ga", 0.8333, 1.0, 0.4316], ["Ga", 0.6667, 0.1667, 0.4316], ["Ga", 0.8333, 0.5, 0.4316], ["Ga", 0.0, 0.8333, 0.4316], ["Ga", 1.0, 0.3333, 0.4316], ["N", 0.0, 0.5, 0.418], ["N", 0.1667, 0.8333, 0.418], ["N", 0.0, 0.0, 0.418], ["N", 0.1667, 0.3333, 0.418], ["N", 0.3333, 0.6667, 0.418], ["N", 0.3333, 0.1667, 0.418], ["N", 0.5, 0.5, 0.418], ["N", 0.6667, 0.8333, 0.418], ["N", 0.5, 0.0, 0.418], ["N", 0.6667, 0.3333, 0.418], ["N", 0.8333, 0.6667, 0.418], ["N", 0.8333, 0.1667, 0.418], ["Ga", 0.0, 0.5, 0.3763], ["Ga", 0.1667, 0.8333, 0.3763], ["Ga", 0.0, 0.0, 0.3763], ["Ga", 0.1667, 0.3333, 0.3763], ["Ga", 0.3333, 0.6667, 0.3763], ["Ga", 0.3333, 0.1667, 0.3763], ["Ga", 0.5, 0.5, 0.3763], ["Ga", 0.6667, 0.8333, 0.3763], ["Ga", 0.5, 0.0, 0.3763], ["Ga", 0.6667, 0.3333, 0.3763], ["Ga", 0.8333, 0.6667, 0.3763], ["Ga", 0.8333, 0.1667, 0.3763], ["N", 0.1667, 0.6667, 0.3627], ["N", 0.3333, 1.0, 0.3627], ["N", 0.1667, 0.1667, 0.3627], ["N", 0.3333, 0.5, 0.3627], ["N", 0.5, 0.8333, 0.3627], ["N", 0.5, 0.3333, 0.3627], ["N", 0.6667, 0.6667, 0.3627], ["N", 0.8333, 1.0, 0.3627], ["N", 0.6667, 0.1667, 0.3627], ["N", 0.8333, 0.5, 0.3627], ["N", 0.0, 0.8333, 0.3627], ["N", 1.0, 0.3333, 0.3627], ["H", 0.3333, 1.0, 0.3409], ["H", 0.1667, 0.1667, 0.3409], ["H", 0.3333, 0.5, 0.3409], ["H", 0.5, 0.8333, 0.3409], ["H", 0.6667, 0.6667, 0.3409], ["H", 0.6667, 0.1667, 0.3409], ["H", 0.8333, 0.5, 0.3409], ["H", 0.0, 0.8333, 0.3409], ["H", 1.0, 0.3333, 0.3409], ["Ga", 0.0034, 0.5013, 0.0008], ["Ga", 0.168, 0.8335, 0.0016], ["Ga", 0.0013, 0.0008, 0.9993], ["Ga", 0.1644, 0.3317, 0.9986], ["Ga", 0.333, 0.6673, 0.0026], ["Ga", 0.3328, 0.1686, 0.0012], ["Ga", 0.5032, 0.5014, 0.0005], ["Ga", 0.6635, 0.8329, 0.9988], ["Ga", 0.5027, 0.0039, 0.9995], ["Ga", 0.6668, 0.3348, 0.0021], ["Ga", 0.8373, 0.6701, 0.0005], ["Ga", 0.8337, 0.1683, 0.9987], ["N", 0.1668, 0.667, 0.0152], ["N", 0.3354, 0.0022, 0.0133], ["N", 0.1646, 0.1668, 0.014], ["N", 0.3335, 0.4976, 0.0128], ["N", 0.5007, 0.8368, 0.0139], ["N", 0.5003, 0.3342, 0.0144], ["N", 0.6692, 0.6704, 0.0136], ["N", 0.8324, 0.0004, 0.0119], ["N", 0.6696, 0.1695, 0.014], ["N", 0.8359, 0.5018, 0.0137], ["N", 0.0012, 0.8357, 0.014], ["N", 0.9993, 0.3321, 0.0134], ["Ga", 0.1664, 0.6666, 0.0561], ["Ga", 0.3341, 0.0004, 0.0552], ["Ga", 0.1659, 0.1667, 0.0552], ["Ga", 0.3329, 0.4987, 0.0551], ["Ga", 0.5009, 0.8345, 0.0554], ["Ga", 0.4999, 0.3334, 0.0558], ["Ga", 0.6672, 0.6677, 0.0552], ["Ga", 0.8333, 0.0002, 0.0544], ["Ga", 0.6675, 0.1668, 0.0554], ["Ga", 0.8342, 0.5005, 0.0555], ["Ga", 0.0001, 0.834, 0.0554], ["Ga", 0.9999, 0.3327, 0.055], ["N", 0.0, 0.5, 0.0689], ["N", 0.1667, 0.8333, 0.0689], ["N", 0.0, 0.0, 0.0689], ["N", 0.1667, 0.3333, 0.0689], ["N", 0.3333, 0.6667, 0.0689], ["N", 0.3333, 0.1667, 0.0689], ["N", 0.5, 0.5, 0.0689], ["N", 0.6667, 0.8333, 0.0689], ["N", 0.5, 0.0, 0.0689], ["N", 0.6667, 0.3333, 0.0689], ["N", 0.8333, 0.6667, 0.0689], ["N", 0.8333, 0.1667, 0.0689], ["Ga", 0.0, 0.5, 0.1106], ["Ga", 0.1667, 0.8333, 0.1106], ["Ga", 0.0, 0.0, 0.1106], ["Ga", 0.1667, 0.3333, 0.1106], ["Ga", 0.3333, 0.6667, 0.1106], ["Ga", 0.3333, 0.1667, 0.1106], ["Ga", 0.5, 0.5, 0.1106], ["Ga", 0.6667, 0.8333, 0.1106], ["Ga", 0.5, 0.0, 0.1106], ["Ga", 0.6667, 0.3333, 0.1106], ["Ga", 0.8333, 0.6667, 0.1106], ["Ga", 0.8333, 0.1667, 0.1106], ["N", 0.1667, 0.6667, 0.1243], ["N", 0.3333, 1.0, 0.1243], ["N", 0.1667, 0.1667, 0.1243], ["N", 0.3333, 0.5, 0.1243], ["N", 0.5, 0.8333, 0.1243], ["N", 0.5, 0.3333, 0.1243], ["N", 0.6667, 0.6667, 0.1243], ["N", 0.8333, 1.0, 0.1243], ["N", 0.6667, 0.1667, 0.1243], ["N", 0.8333, 0.5, 0.1243], ["N", 0.0, 0.8333, 0.1243], ["N", 1.0, 0.3333, 0.1243], ["Ga", 0.1667, 0.6667, 0.1659], ["Ga", 0.3333, 1.0, 0.1659], ["Ga", 0.1667, 0.1667, 0.1659], ["Ga", 0.3333, 0.5, 0.1659], ["Ga", 0.5, 0.8333, 0.1659], ["Ga", 0.5, 0.3333, 0.1659], ["Ga", 0.6667, 0.6667, 0.1659], ["Ga", 0.8333, 1.0, 0.1659], ["Ga", 0.6667, 0.1667, 0.1659], ["Ga", 0.8333, 0.5, 0.1659], ["Ga", 0.0, 0.8333, 0.1659], ["Ga", 1.0, 0.3333, 0.1659], ["N", 0.0, 0.5, 0.1796], ["N", 0.1667, 0.8333, 0.1796], ["N", 0.0, 0.0, 0.1796], ["N", 0.1667, 0.3333, 0.1796], ["N", 0.3333, 0.6667, 0.1796], ["N", 0.3333, 0.1667, 0.1796], ["N", 0.5, 0.5, 0.1796], ["N", 0.6667, 0.8333, 0.1796], ["N", 0.5, 0.0, 0.1796], ["N", 0.6667, 0.3333, 0.1796], ["N", 0.8333, 0.6667, 0.1796], ["N", 0.8333, 0.1667, 0.1796], ["Ga", 0.0, 0.5, 0.2212], ["Ga", 0.1667, 0.8333, 0.2212], ["Ga", 0.0, 0.0, 0.2212], ["Ga", 0.1667, 0.3333, 0.2212], ["Ga", 0.3333, 0.6667, 0.2212], ["Ga", 0.3333, 0.1667, 0.2212], ["Ga", 0.5, 0.5, 0.2212], ["Ga", 0.6667, 0.8333, 0.2212], ["Ga", 0.5, 0.0, 0.2212], ["Ga", 0.6667, 0.3333, 0.2212], ["Ga", 0.8333, 0.6667, 0.2212], ["Ga", 0.8333, 0.1667, 0.2212], ["N", 0.1667, 0.6667, 0.2349], ["N", 0.3333, 1.0, 0.2349], ["N", 0.1667, 0.1667, 0.2349], ["N", 0.3333, 0.5, 0.2349], ["N", 0.5, 0.8333, 0.2349], ["N", 0.5, 0.3333, 0.2349], ["N", 0.6667, 0.6667, 0.2349], ["N", 0.8333, 1.0, 0.2349], ["N", 0.6667, 0.1667, 0.2349], ["N", 0.8333, 0.5, 0.2349], ["N", 0.0, 0.8333, 0.2349], ["N", 1.0, 0.3333, 0.2349], ["H", 0.3333, 1.0, 0.2566], ["H", 0.1667, 0.1667, 0.2566], ["H", 0.3333, 0.5, 0.2566], ["H", 0.5, 0.8333, 0.2566], ["H", 0.6667, 0.6667, 0.2566], ["H", 0.6667, 0.1667, 0.2566], ["H", 0.8333, 0.5, 0.2566], ["H", 0.0, 0.8333, 0.2566], ["H", 1.0, 0.3333, 0.2566], ["Ti", 0.6858, 0.5131, 0.9449], ["Pr", 0.2327, 0.0981, 0.8687], ["O", 0.965, 0.8955, 0.7851], ["O", 0.7869, 0.5051, 0.699], ["O", 0.318, 0.189, 0.9626], ["O", 0.411, 0.3197, 0.6846], ["O", 0.1275, 0.245, 0.8544], ["O", 0.6087, 0.7915, 0.7514], ["O", 0.6448, 0.483, 0.9067], ["O", 0.4772, 0.3179, 0.867], ["Ti", 0.8259, 0.6129, 0.8023], ["Ti", 0.6711, 0.1919, 0.942], ["O", 0.5631, 0.1057, 0.8506], ["O", 0.1369, 0.3043, 0.9593], ["O", 0.0403, 0.6587, 0.6747], ["O", 0.931, 0.3601, 0.7875], ["O", 0.3662, 0.0243, 0.6773], ["O", 0.0389, 0.5055, 0.962], ["O", 0.2938, 0.4751, 0.6772], ["Ti", 0.9611, 0.2572, 0.6575], ["O", 0.5126, 0.9448, 0.7313], ["Pr", 0.3692, 0.9083, 0.8258], ["O", 0.6113, 0.1387, 0.9055], ["O", 0.7357, 0.4195, 0.8113], ["O", 0.9951, 0.9354, 0.8615], ["O", 0.1411, 0.2098, 0.7915], ["Ti", 0.879, 0.5116, 0.6634], ["O", 0.4999, 0.9951, 0.6336], ["O", 0.7233, 0.9254, 0.6991], ["Ti", 0.1801, 0.675, 0.939], ["Ti", 0.9979, 0.3699, 0.9322], ["O", 0.6084, 0.2326, 0.6986], ["O", 0.5451, 0.483, 0.7317], ["O", 0.4229, 0.5341, 0.8629], ["O", 0.8378, 0.3535, 0.9187], ["O", 0.793, 0.0625, 0.8729], ["Pr", 0.2344, 0.4552, 0.8265], ["O", 0.1551, 0.8124, 0.9627], ["O", 0.965, 0.4435, 0.6361], ["O", 0.4579, 0.8457, 0.7853], ["Ti", 0.6098, 0.0171, 0.8762], ["O", 0.6116, 0.1249, 0.7878], ["O", 0.9798, 0.1457, 0.684], ["O", 0.7897, 0.0036, 0.7749], ["O", 0.405, 0.7878, 0.6835], ["Ti", 0.4669, 0.6631, 0.6565], ["O", 0.0016, 0.2152, 0.911], ["O", 0.2461, 0.037, 0.8202], ["Ti", 0.6222, 0.9924, 0.7653], ["O", 0.1884, 0.8527, 0.6352], ["O", 0.5433, 0.5096, 0.9619], ["O", 0.6995, 0.7561, 0.8739], ["Ti", 0.0219, 0.8234, 0.6541], ["O", 0.3306, 0.7618, 0.9153], ["O", 0.6675, 0.3448, 0.9613], ["O", 0.6403, 0.3235, 0.6415], ["O", 0.8433, 0.6615, 0.9606], ["Ti", 0.5283, 0.7175, 0.8772], ["Ti", 0.3873, 0.4634, 0.7133], ["Pr", 0.7337, 0.3683, 0.8701], ["O", 0.1156, 0.5188, 0.9106], ["O", 0.3414, 0.2035, 0.6361], ["Pr", 0.0117, 0.236, 0.7557], ["O", 0.2273, 0.3484, 0.7283], ["O", 0.8291, 0.1442, 0.6352], ["O", 0.9975, 0.4389, 0.7349], ["Ti", 0.0662, 0.5708, 0.7661], ["O", 0.9008, 0.3562, 0.6842], ["O", 0.0011, 0.6494, 0.7913], ["Ti", 0.5526, 0.8075, 0.7134], ["O", 0.5039, 0.8444, 0.8555], ["O", 0.1356, 0.301, 0.6361], ["O", 0.2147, 0.5645, 0.7804], ["O", 0.6119, 0.7795, 0.6355], ["O", 0.0307, 0.9026, 0.6878], ["O", 0.3029, 0.2965, 0.909], ["Ti", 0.7283, 0.5733, 0.7321], ["Ti", 0.9712, 0.2217, 0.8717], ["O", 0.9601, 0.0156, 0.7363], ["Ti", 0.1935, 0.1887, 0.94], ["Pr", 0.1621, 0.5658, 0.7009], ["Ti", 0.8769, 0.7656, 0.8694], ["O", 0.8643, 0.6482, 0.6381], ["O", 0.3275, 0.6928, 0.6355], ["Ti", 0.4753, 0.7477, 0.9356], ["O", 0.4775, 0.6144, 0.9139], ["O", 0.9359, 0.3488, 0.8589], ["Ti", 0.4997, 0.221, 0.6694], ["O", 0.8121, 0.7624, 0.7236], ["O", 0.9435, 0.6287, 0.8686], ["Ti", 0.7841, 0.3287, 0.7183], ["O", 0.749, 0.6523, 0.771], ["O", 0.3312, 0.6761, 0.9635], ["O", 0.6404, 0.8286, 0.9594], ["O", 0.0091, 0.9952, 0.9594], ["Ti", 0.8235, 0.8568, 0.7608], ["O", 0.3748, 0.6208, 0.7303], ["O", 0.803, 0.6871, 0.8327], ["O", 0.5455, 0.6571, 0.6902], ["Ti", 0.908, 0.9664, 0.7005], ["Ti", 0.1313, 0.6861, 0.8758], ["Ti", 0.4596, 0.4298, 0.891], ["Ti", 0.4185, 0.6695, 0.7712], ["Ti", 0.3127, 0.3399, 0.6537], ["O", 0.2076, 0.6354, 0.8471], ["Ti", 0.1491, 0.0504, 0.7904], ["O", 0.1597, 0.7112, 0.739], ["O", 0.1528, 0.0207, 0.9169], ["O", 0.9837, 0.9378, 0.6341], ["Ti", 0.7524, 0.3108, 0.7832], ["O", 0.5908, 0.8796, 0.9071], ["O", 0.8862, 0.8037, 0.9123], ["Pr", 0.8223, 0.9699, 0.924], ["O", 0.0809, 0.7329, 0.9149], ["O", 0.823, 0.1768, 0.958], ["O", 0.4499, 0.4953, 0.6349], ["O", 0.7612, 0.1899, 0.7419], ["Pr", 0.2994, 0.9481, 0.727], ["O", 0.2491, 0.05, 0.7601], ["O", 0.7568, 0.4235, 0.7512], ["O", 0.441, 0.5744, 0.7969], ["Ti", 0.0412, 0.8526, 0.9349], ["O", 0.5348, 0.0444, 0.9611], ["O", 0.2258, 0.8679, 0.8668], ["Ti", 0.3597, 0.8801, 0.6544]]}, "structure_after_r2scan": {"lattice_angstrom": [[9.567, 5.524, 0.0], [-9.567, 5.524, 0.0], [0.0, 0.0, 46.956]], "sites_fractional": [["Ga", 0.9962, 0.4955, 0.5982], ["Ga", 0.1701, 0.8369, 0.5955], ["Ga", 0.9967, 0.996, 0.5969], ["Ga", 0.1613, 0.3314, 0.5961], ["Ga", 0.3309, 0.67, 0.5971], ["Ga", 0.332, 0.17, 0.5979], ["Ga", 0.4981, 0.5018, 0.5963], ["Ga", 0.6623, 0.8308, 0.5983], ["Ga", 0.5023, 0.0012, 0.5947], ["Ga", 0.6605, 0.3307, 0.601], ["Ga", 0.8373, 0.6649, 0.5994], ["Ga", 0.8304, 0.1649, 0.5967], ["N", 0.1618, 0.6649, 0.584], ["N", 0.3355, 0.0057, 0.5832], ["N", 0.1631, 0.1645, 0.5838], ["N", 0.3293, 0.5011, 0.5836], ["N", 0.4992, 0.8328, 0.5825], ["N", 0.4997, 0.3355, 0.5842], ["N", 0.6705, 0.6662, 0.5851], ["N", 0.8295, 0.9965, 0.5843], ["N", 0.6673, 0.171, 0.584], ["N", 0.8283, 0.4955, 0.5854], ["N", 0.9994, 0.8298, 0.5833], ["N", 0.997, 0.3316, 0.583], ["Ga", 0.1657, 0.6658, 0.5423], ["Ga", 0.3337, 0.0014, 0.5418], ["Ga", 0.1664, 0.1662, 0.5422], ["Ga", 0.3327, 0.5003, 0.5421], ["Ga", 0.5002, 0.8329, 0.5417], ["Ga", 0.5007, 0.3335, 0.5426], ["Ga", 0.6681, 0.6669, 0.5429], ["Ga", 0.8325, 0.9993, 0.5425], ["Ga", 0.6673, 0.1685, 0.5424], ["Ga", 0.832, 0.4991, 0.5433], ["Ga", 0.9993, 0.8322, 0.5421], ["Ga", 0.9997, 0.3335, 0.5419], ["N", 0.0, 0.5, 0.5286], ["N", 0.1667, 0.8333, 0.5286], ["N", 0.0, 0.0, 0.5286], ["N", 0.1667, 0.3333, 0.5286], ["N", 0.3333, 0.6667, 0.5286], ["N", 0.3333, 0.1667, 0.5286], ["N", 0.5, 0.5, 0.5286], ["N", 0.6667, 0.8333, 0.5286], ["N", 0.5, 0.0, 0.5286], ["N", 0.6667, 0.3333, 0.5286], ["N", 0.8333, 0.6667, 0.5286], ["N", 0.8333, 0.1667, 0.5286], ["Ga", 0.0, 0.5, 0.4869], ["Ga", 0.1667, 0.8333, 0.4869], ["Ga", 0.0, 0.0, 0.4869], ["Ga", 0.1667, 0.3333, 0.4869], ["Ga", 0.3333, 0.6667, 0.4869], ["Ga", 0.3333, 0.1667, 0.4869], ["Ga", 0.5, 0.5, 0.4869], ["Ga", 0.6667, 0.8333, 0.4869], ["Ga", 0.5, 0.0, 0.4869], ["Ga", 0.6667, 0.3333, 0.4869], ["Ga", 0.8333, 0.6667, 0.4869], ["Ga", 0.8333, 0.1667, 0.4869], ["N", 0.1667, 0.6667, 0.4733], ["N", 0.3333, 1.0, 0.4733], ["N", 0.1667, 0.1667, 0.4733], ["N", 0.3333, 0.5, 0.4733], ["N", 0.5, 0.8333, 0.4733], ["N", 0.5, 0.3333, 0.4733], ["N", 0.6667, 0.6667, 0.4733], ["N", 0.8333, 1.0, 0.4733], ["N", 0.6667, 0.1667, 0.4733], ["N", 0.8333, 0.5, 0.4733], ["N", 0.0, 0.8333, 0.4733], ["N", 1.0, 0.3333, 0.4733], ["Ga", 0.1667, 0.6667, 0.4316], ["Ga", 0.3333, 1.0, 0.4316], ["Ga", 0.1667, 0.1667, 0.4316], ["Ga", 0.3333, 0.5, 0.4316], ["Ga", 0.5, 0.8333, 0.4316], ["Ga", 0.5, 0.3333, 0.4316], ["Ga", 0.6667, 0.6667, 0.4316], ["Ga", 0.8333, 1.0, 0.4316], ["Ga", 0.6667, 0.1667, 0.4316], ["Ga", 0.8333, 0.5, 0.4316], ["Ga", 0.0, 0.8333, 0.4316], ["Ga", 1.0, 0.3333, 0.4316], ["N", 0.0, 0.5, 0.418], ["N", 0.1667, 0.8333, 0.418], ["N", 0.0, 0.0, 0.418], ["N", 0.1667, 0.3333, 0.418], ["N", 0.3333, 0.6667, 0.418], ["N", 0.3333, 0.1667, 0.418], ["N", 0.5, 0.5, 0.418], ["N", 0.6667, 0.8333, 0.418], ["N", 0.5, 0.0, 0.418], ["N", 0.6667, 0.3333, 0.418], ["N", 0.8333, 0.6667, 0.418], ["N", 0.8333, 0.1667, 0.418], ["Ga", 0.0, 0.5, 0.3763], ["Ga", 0.1667, 0.8333, 0.3763], ["Ga", 0.0, 0.0, 0.3763], ["Ga", 0.1667, 0.3333, 0.3763], ["Ga", 0.3333, 0.6667, 0.3763], ["Ga", 0.3333, 0.1667, 0.3763], ["Ga", 0.5, 0.5, 0.3763], ["Ga", 0.6667, 0.8333, 0.3763], ["Ga", 0.5, 0.0, 0.3763], ["Ga", 0.6667, 0.3333, 0.3763], ["Ga", 0.8333, 0.6667, 0.3763], ["Ga", 0.8333, 0.1667, 0.3763], ["N", 0.1667, 0.6667, 0.3627], ["N", 0.3333, 1.0, 0.3627], ["N", 0.1667, 0.1667, 0.3627], ["N", 0.3333, 0.5, 0.3627], ["N", 0.5, 0.8333, 0.3627], ["N", 0.5, 0.3333, 0.3627], ["N", 0.6667, 0.6667, 0.3627], ["N", 0.8333, 1.0, 0.3627], ["N", 0.6667, 0.1667, 0.3627], ["N", 0.8333, 0.5, 0.3627], ["N", 0.0, 0.8333, 0.3627], ["N", 1.0, 0.3333, 0.3627], ["H", 0.3333, 1.0, 0.3409], ["H", 0.1667, 0.1667, 0.3409], ["H", 0.3333, 0.5, 0.3409], ["H", 0.5, 0.8333, 0.3409], ["H", 0.6667, 0.6667, 0.3409], ["H", 0.6667, 0.1667, 0.3409], ["H", 0.8333, 0.5, 0.3409], ["H", 0.0, 0.8333, 0.3409], ["H", 1.0, 0.3333, 0.3409], ["Ga", 0.0044, 0.5015, 0.001], ["Ga", 0.168, 0.8318, 0.0001], ["Ga", 0.0031, 0.0001, 0.9984], ["Ga", 0.1649, 0.3309, 0.9995], ["Ga", 0.3343, 0.6685, 0.0019], ["Ga", 0.3334, 0.169, 0.0007], ["Ga", 0.5037, 0.5012, 0.0006], ["Ga", 0.6657, 0.8337, 0.9987], ["Ga", 0.5043, 0.0043, 0.999], ["Ga", 0.6681, 0.3345, 0.002], ["Ga", 0.837, 0.6694, 0.0004], ["Ga", 0.8345, 0.1672, 0.9991], ["N", 0.1685, 0.6678, 0.015], ["N", 0.3355, 0.0015, 0.0126], ["N", 0.1652, 0.1657, 0.0141], ["N", 0.3344, 0.4988, 0.0128], ["N", 0.5023, 0.8371, 0.0137], ["N", 0.5012, 0.3337, 0.0143], ["N", 0.6696, 0.6701, 0.0137], ["N", 0.8351, 0.0001, 0.012], ["N", 0.6705, 0.1694, 0.0141], ["N", 0.8365, 0.5017, 0.0138], ["N", 0.0025, 0.8352, 0.0135], ["N", 0.9999, 0.3319, 0.0139], ["Ga", 0.1667, 0.667, 0.0558], ["Ga", 0.3339, 0.0001, 0.0547], ["Ga", 0.1658, 0.1662, 0.0552], ["Ga", 0.3331, 0.4992, 0.055], ["Ga", 0.501, 0.8346, 0.0551], ["Ga", 0.4999, 0.3332, 0.0556], ["Ga", 0.6674, 0.6678, 0.0551], ["Ga", 0.8338, 0.0001, 0.0543], ["Ga", 0.6674, 0.1667, 0.0553], ["Ga", 0.8341, 0.5006, 0.0554], ["Ga", 0.0004, 0.8341, 0.055], ["Ga", 0.9997, 0.3326, 0.0551], ["N", 0.0, 0.5, 0.0689], ["N", 0.1667, 0.8333, 0.0689], ["N", 0.0, 0.0, 0.0689], ["N", 0.1667, 0.3333, 0.0689], ["N", 0.3333, 0.6667, 0.0689], ["N", 0.3333, 0.1667, 0.0689], ["N", 0.5, 0.5, 0.0689], ["N", 0.6667, 0.8333, 0.0689], ["N", 0.5, 0.0, 0.0689], ["N", 0.6667, 0.3333, 0.0689], ["N", 0.8333, 0.6667, 0.0689], ["N", 0.8333, 0.1667, 0.0689], ["Ga", 0.0, 0.5, 0.1106], ["Ga", 0.1667, 0.8333, 0.1106], ["Ga", 0.0, 0.0, 0.1106], ["Ga", 0.1667, 0.3333, 0.1106], ["Ga", 0.3333, 0.6667, 0.1106], ["Ga", 0.3333, 0.1667, 0.1106], ["Ga", 0.5, 0.5, 0.1106], ["Ga", 0.6667, 0.8333, 0.1106], ["Ga", 0.5, 0.0, 0.1106], ["Ga", 0.6667, 0.3333, 0.1106], ["Ga", 0.8333, 0.6667, 0.1106], ["Ga", 0.8333, 0.1667, 0.1106], ["N", 0.1667, 0.6667, 0.1243], ["N", 0.3333, 1.0, 0.1243], ["N", 0.1667, 0.1667, 0.1243], ["N", 0.3333, 0.5, 0.1243], ["N", 0.5, 0.8333, 0.1243], ["N", 0.5, 0.3333, 0.1243], ["N", 0.6667, 0.6667, 0.1243], ["N", 0.8333, 1.0, 0.1243], ["N", 0.6667, 0.1667, 0.1243], ["N", 0.8333, 0.5, 0.1243], ["N", 0.0, 0.8333, 0.1243], ["N", 1.0, 0.3333, 0.1243], ["Ga", 0.1667, 0.6667, 0.1659], ["Ga", 0.3333, 1.0, 0.1659], ["Ga", 0.1667, 0.1667, 0.1659], ["Ga", 0.3333, 0.5, 0.1659], ["Ga", 0.5, 0.8333, 0.1659], ["Ga", 0.5, 0.3333, 0.1659], ["Ga", 0.6667, 0.6667, 0.1659], ["Ga", 0.8333, 1.0, 0.1659], ["Ga", 0.6667, 0.1667, 0.1659], ["Ga", 0.8333, 0.5, 0.1659], ["Ga", 0.0, 0.8333, 0.1659], ["Ga", 1.0, 0.3333, 0.1659], ["N", 0.0, 0.5, 0.1796], ["N", 0.1667, 0.8333, 0.1796], ["N", 0.0, 0.0, 0.1796], ["N", 0.1667, 0.3333, 0.1796], ["N", 0.3333, 0.6667, 0.1796], ["N", 0.3333, 0.1667, 0.1796], ["N", 0.5, 0.5, 0.1796], ["N", 0.6667, 0.8333, 0.1796], ["N", 0.5, 0.0, 0.1796], ["N", 0.6667, 0.3333, 0.1796], ["N", 0.8333, 0.6667, 0.1796], ["N", 0.8333, 0.1667, 0.1796], ["Ga", 0.0, 0.5, 0.2212], ["Ga", 0.1667, 0.8333, 0.2212], ["Ga", 0.0, 0.0, 0.2212], ["Ga", 0.1667, 0.3333, 0.2212], ["Ga", 0.3333, 0.6667, 0.2212], ["Ga", 0.3333, 0.1667, 0.2212], ["Ga", 0.5, 0.5, 0.2212], ["Ga", 0.6667, 0.8333, 0.2212], ["Ga", 0.5, 0.0, 0.2212], ["Ga", 0.6667, 0.3333, 0.2212], ["Ga", 0.8333, 0.6667, 0.2212], ["Ga", 0.8333, 0.1667, 0.2212], ["N", 0.1667, 0.6667, 0.2349], ["N", 0.3333, 1.0, 0.2349], ["N", 0.1667, 0.1667, 0.2349], ["N", 0.3333, 0.5, 0.2349], ["N", 0.5, 0.8333, 0.2349], ["N", 0.5, 0.3333, 0.2349], ["N", 0.6667, 0.6667, 0.2349], ["N", 0.8333, 1.0, 0.2349], ["N", 0.6667, 0.1667, 0.2349], ["N", 0.8333, 0.5, 0.2349], ["N", 0.0, 0.8333, 0.2349], ["N", 1.0, 0.3333, 0.2349], ["H", 0.3333, 1.0, 0.2566], ["H", 0.1667, 0.1667, 0.2566], ["H", 0.3333, 0.5, 0.2566], ["H", 0.5, 0.8333, 0.2566], ["H", 0.6667, 0.6667, 0.2566], ["H", 0.6667, 0.1667, 0.2566], ["H", 0.8333, 0.5, 0.2566], ["H", 0.0, 0.8333, 0.2566], ["H", 1.0, 0.3333, 0.2566], ["Ti", 0.6848, 0.5112, 0.9452], ["Pr", 0.2413, 0.1181, 0.8685], ["O", 0.0004, 0.941, 0.7833], ["O", 0.8136, 0.5346, 0.7007], ["O", 0.3162, 0.1915, 0.9625], ["O", 0.4199, 0.3347, 0.6851], ["O", 0.1408, 0.2645, 0.8551], ["O", 0.6269, 0.8195, 0.7519], ["O", 0.6518, 0.4873, 0.9065], ["O", 0.485, 0.3306, 0.8662], ["Ti", 0.8328, 0.6287, 0.8037], ["Ti", 0.6772, 0.1941, 0.9416], ["O", 0.6098, 0.1452, 0.8506], ["O", 0.1371, 0.3028, 0.9607], ["O", 0.0718, 0.6842, 0.6762], ["O", 0.938, 0.3749, 0.7898], ["O", 0.3805, 0.039, 0.6779], ["O", 0.0393, 0.503, 0.9628], ["O", 0.3079, 0.4935, 0.6775], ["Ti", 0.9734, 0.2805, 0.6573], ["O", 0.5258, 0.9634, 0.7314], ["Pr", 0.4242, 0.9785, 0.8238], ["O", 0.6071, 0.1515, 0.9052], ["O", 0.7427, 0.4371, 0.8128], ["O", 0.0027, 0.9581, 0.8624], ["O", 0.1698, 0.2526, 0.7916], ["Ti", 0.9104, 0.5405, 0.6659], ["O", 0.5069, 0.0001, 0.6338], ["O", 0.7367, 0.9437, 0.6983], ["Ti", 0.1841, 0.6636, 0.9363], ["Ti", 0.0047, 0.3571, 0.9361], ["O", 0.6265, 0.2604, 0.6991], ["O", 0.5622, 0.5076, 0.7326], ["O", 0.4333, 0.5513, 0.8631], ["O", 0.847, 0.3413, 0.9192], ["O", 0.8087, 0.0753, 0.8762], ["Pr", 0.2498, 0.4728, 0.827], ["O", 0.1532, 0.8067, 0.9614], ["O", 0.9781, 0.4607, 0.6369], ["O", 0.4772, 0.8704, 0.7864], ["Ti", 0.6281, 0.0359, 0.8775], ["O", 0.6219, 0.1417, 0.7892], ["O", 0.9951, 0.1686, 0.683], ["O", 0.8093, 0.0298, 0.7758], ["O", 0.4163, 0.8005, 0.6841], ["Ti", 0.4765, 0.6756, 0.657], ["O", 0.0184, 0.2061, 0.9132], ["O", 0.2787, 0.0829, 0.8193], ["Ti", 0.64, 0.0136, 0.765], ["O", 0.1995, 0.8696, 0.635], ["O", 0.5411, 0.5051, 0.9622], ["O", 0.7073, 0.7771, 0.8757], ["Ti", 0.0372, 0.8467, 0.6544], ["O", 0.3373, 0.756, 0.9131], ["O", 0.6723, 0.3444, 0.9613], ["O", 0.6347, 0.323, 0.6406], ["O", 0.8388, 0.6577, 0.9609], ["Ti", 0.5329, 0.7338, 0.8775], ["Ti", 0.4034, 0.4817, 0.7135], ["Pr", 0.742, 0.3746, 0.8719], ["O", 0.1308, 0.4994, 0.9148], ["O", 0.3403, 0.2142, 0.6363], ["Pr", 0.0241, 0.2622, 0.7573], ["O", 0.2368, 0.3783, 0.7282], ["O", 0.838, 0.164, 0.6358], ["O", 0.0107, 0.4629, 0.7377], ["Ti", 0.0835, 0.598, 0.7679], ["O", 0.925, 0.3838, 0.6861], ["O", 0.0102, 0.6683, 0.7931], ["Ti", 0.5674, 0.8262, 0.7139], ["O", 0.5164, 0.871, 0.8564], ["O", 0.1453, 0.3203, 0.6361], ["O", 0.2297, 0.5863, 0.782], ["O", 0.6221, 0.7929, 0.6361], ["O", 0.0473, 0.9238, 0.6883], ["O", 0.3138, 0.3062, 0.909], ["Ti", 0.7469, 0.601, 0.7332], ["Ti", 0.9872, 0.2378, 0.8741], ["O", 0.973, 0.0478, 0.7352], ["Ti", 0.1953, 0.1921, 0.9387], ["Pr", 0.1821, 0.581, 0.7042], ["Ti", 0.884, 0.7852, 0.8677], ["O", 0.8832, 0.6655, 0.6394], ["O", 0.3356, 0.7042, 0.6358], ["Ti", 0.4844, 0.7584, 0.9356], ["O", 0.4954, 0.6293, 0.9141], ["O", 0.9455, 0.3601, 0.8616], ["Ti", 0.51, 0.235, 0.6702], ["O", 0.8314, 0.7896, 0.7243], ["O", 0.9585, 0.6607, 0.8643], ["Ti", 0.7986, 0.3536, 0.7198], ["O", 0.7744, 0.6827, 0.7713], ["O", 0.3369, 0.6836, 0.9629], ["O", 0.6491, 0.8323, 0.9595], ["O", 0.0139, 0.9925, 0.9585], ["Ti", 0.85, 0.8892, 0.7614], ["O", 0.3951, 0.6438, 0.7312], ["O", 0.8055, 0.7188, 0.8305], ["O", 0.558, 0.6719, 0.6906], ["Ti", 0.9224, 0.991, 0.6998], ["Ti", 0.1491, 0.7243, 0.8716], ["Ti", 0.4694, 0.4419, 0.8907], ["Ti", 0.4349, 0.693, 0.7723], ["Ti", 0.3204, 0.3533, 0.6542], ["O", 0.2139, 0.6404, 0.8493], ["Ti", 0.1845, 0.0955, 0.7892], ["O", 0.1811, 0.7365, 0.7409], ["O", 0.1659, 0.0262, 0.9161], ["O", 0.993, 0.9561, 0.6348], ["Ti", 0.7624, 0.3296, 0.7846], ["O", 0.5981, 0.8986, 0.9085], ["O", 0.8998, 0.8042, 0.9111], ["Pr", 0.8297, 0.9659, 0.9228], ["O", 0.0947, 0.7318, 0.9121], ["O", 0.8288, 0.1758, 0.9589], ["O", 0.4596, 0.5077, 0.6352], ["O", 0.7734, 0.2116, 0.743], ["Pr", 0.3144, 0.9676, 0.7266], ["O", 0.284, 0.0912, 0.7593], ["O", 0.7678, 0.4439, 0.7525], ["O", 0.4592, 0.5981, 0.7976], ["Ti", 0.0556, 0.8574, 0.9333], ["O", 0.5416, 0.0452, 0.961], ["O", 0.2565, 0.9048, 0.8626], ["Ti", 0.367, 0.8881, 0.6548]]}, "definitions": "The barrier for holes is the channel's valence edge less the insulator's, and that for electrons is the insulator's conduction edge less the channel's. By our own rule, the glass's valence edge passes over one filled level for every 20 anions, which in oxides usually puts it 0.2 to 0.7 eV under the highest, and with nitrogen can put it further. Its conduction edge passes over up to as many empty levels that are spread over fewer than ten atoms.", "run_times": ["r²SCAN and HSE06 on the channel's crystal in our DFT code (4 atoms): 11 s on 16 vCPUs (Intel Xeon).", "melt, quench and vibrations of the glass with PET-MAD, 6 runs (116 atoms): 2,429 to 2,901 s each on 4 vCPUs (AMD EPYC).", "r²SCAN relaxation of the glass in our DFT code, 6 runs (116 atoms): 364 to 1,298 s each on 16 vCPUs (Intel Xeon).", "levels of the glass in our DFT code, once with HSE06 and twice with dielectric-dependent PBE0, 6 runs (116 atoms): 643 to 965 s each on 16 vCPUs (Intel Xeon).", "melt and quench of the insulator on the channel with PET-MAD, 10 runs (293 atoms): 763 to 1,952 s each on 16 vCPUs (AMD EPYC, Intel Xeon).", "r²SCAN relaxation of the stack in our DFT code, 10 runs (383 atoms): 670 to 1,276 s each on 16 vCPUs (Intel Xeon)."]}